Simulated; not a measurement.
{"what": "Modifying a surface, as before an etch: O replaced by S, on bare α-MoO₃(010)", "coverage": "2 exchanges in the cell, which is 1.5 per nm², or 2/9 for each (1×1) cell of the unreconstructed face", "series": "The coverage changes, through 1, 2, 4, 7, 9 and 14 in the cell.", "method": "Plane-wave PAW DFT in our DFT code, with a smooth cutoff centred on 570 eV, a Γ-centred 2×2 mesh, a dipole correction, and Gaussian smearing of 0.02 eV, extrapolated to zero. Slabs and gases were relaxed in r²SCAN+rVV10. RPBE, rev-vdW-DF2 and HSE06 are single points on the r²SCAN+rVV10 structures and lattice, and of those only rev-vdW-DF2 has dispersion. The cell keeps the untreated lattice, so a modified layer can be strained. Energies have no zero-point, thermal or spin–orbit terms, and none is a barrier. Each slab's energy had a search for lower electronic states, spin-polarised ones included (a lighter one in HSE06). Each gas is the lowest of a few shapes, in each functional's own lowest spin, which needn't be the measured ground state.", "starting_surface": "Mo₁₈O₅₄, over 129.2 Å². The slab was cut from the bulk crystal, with one double layer of octahedra, of which the lower Mo and two in three of their O are held. The face's indices are those of the setting Pbnm. The slab is one sheet, which is too thin for a step that removes Mo.", "search": "Basin hopping with short anneals, on the learned potentials PET-MAD-XS and PET-MAD-S (1.6), which have no spin, tried 4,834 structures, with the added atoms on the surface, in its bonds and beneath it. The surface's own atoms could move, but none was added or lost beyond the exchange, which fixes only the net composition. A structure didn't count if a molecule had come off, if two like added atoms had bonded, if one lay among the held atoms, or if it stood over 6 Å above the starting top. DFT calculated 7 of them and relaxed 5, with PET-MAD-S choosing the optimiser's steps. The lowest in this cell needn't be the real surface's form, nor one that it can reach.", "known_errors": "This surface's values haven't been checked against measurements. On elemental metals, r²SCAN+rVV10 overbound 14 measured adatoms by a mean 12% of their bonds (0.41 eV), and RPBE erred by 5%. Against nine measured enthalpies of reactions among main-group gases, the bare electronic energies were off by a mean 2% (0.16 eV) in r²SCAN+rVV10, 8% in RPBE, 5% in rev-vdW-DF2 and 2% in HSE06. Against four of tungsten's fluorides, which also lack spin–orbit coupling, r²SCAN+rVV10 overbound by a mean 7% (0.9 eV). Removal energies haven't been checked against measurements, and aren't etch rates. They can jump by several eV between coverages, with how well the hole heals. Of about 1,600 whose remaining atoms another calculation also reached, a fifth were over 10% lower with the rest in its lowest known form. RPBE's removal energies can be far below the others'. In one test each on Si, TiN and HfO₂, relaxing the slabs in RPBE at its own volume raised them by 1, 5 and 19% (up to 0.65 eV), which closed under a fifth of that difference. A second search, twice as hard and from another seed, ended over 0.05 eV a cell above or below the first in 3 of 78 plain overlayers, and in 33 of 76 rebuilt layers. Those 33 differed by a median 3% of the mean reaction energy (0.04 eV), and four by over 10%. On the same structures and one k-point, VASP differed from our DFT code by a mean 0.7% in both 173 reaction energies (0.01 eV) and 100 removal energies (0.03 eV).", "lowest_structure_in_r²SCAN+rVV10": "The added atoms lie on the surface, and break none of its back bonds.", "reaction_energies_eV (negative is downhill)": [{"reaction": "O(surface) + H₂S(g) → S(surface) + H₂O(g)", "mean_from_the_starting_surface": {"r²SCAN+rVV10": -0.13, "RPBE": 0.05, "rev-vdW-DF2": -0.15, "HSE06": -0.07}, "methods_on_its_sign": "they disagree, though the two with dispersion agree", "mean_from_1_to_2_in_the_cell": {"r²SCAN+rVV10": -0.14, "RPBE": 0.04, "rev-vdW-DF2": -0.17, "HSE06": -0.08}}, {"reaction": "O(surface) + 1/2 S₂(g) → S(surface) + 1/2 O₂(g)", "mean_from_the_starting_surface": {"r²SCAN+rVV10": 1.54, "RPBE": 1.65, "rev-vdW-DF2": 1.5, "HSE06": 1.6}, "methods_on_its_sign": "they agree"}], "the_modified_layer": {"about": "All in r²SCAN+rVV10, as means over each group. For the surface's own atoms, two numbers are the values before and after the modification. Bonds are judged by distance. A back bond joins two of the starting surface's atoms, other than H and terminal groups, and counts as broken once it's 25% longer or another atom has gone into it. ICOHP (more negative for a stronger covalent bond, and not a bond energy) and the bond order ICOBI come from our DFT code's own, still provisional projection, and compare only between bonds of the same elements. Bader's charges are left out where their basins are in doubt. Löwdin's depend on the projection, and show only trends.", "added_atoms": [{"atoms": "2 S, bonded to 1 Mo", "height_over_those_Å": 2.09, "Bader_charge_e": -0.37, "Löwdin_charge_e": -0.07, "S–Mo": {"length_Å": 2.104, "ICOHP_eV": -7.92, "ICOBI": 2.02}}], "lowest_and_highest_added_atom_over_the_starting_top_Å": [0.43, 0.44], "mean_distance_to_the_nearest_like_added_atom_Å": {"S": 3.7}, "the_surface's_atoms": [{"atoms": "2 Mo, bonded to 1 S of the added atoms", "rise_Å": 0.0, "Bader_charge_e": [2.8, 2.46], "change_of_Löwdin_charge_e": -0.29, "back_bonds_an_atom": {"before": 4.0, "kept": 4.0}, "kept_back_bonds": {"to": "O", "length_Å": [1.952, 1.951], "ICOHP_eV": [-5.58, -5.65], "ICOBI": [0.773, 0.784]}}], "broken_back_bonds_in_the_cell": 0}, "levels_eV": {"about": "The edges are the highest filled and lowest empty levels on the mesh, from the vacuum over the top face. The whole slab's are often states of its untreated back, so the upper half's take only levels with a third or more of their weight above about the starting slab's middle, and can jump by 1 eV or more as a level crosses that share. They are a thin slab's, which may be surface states, and aren't the bulk's ionisation energy or electron affinity.", "edges": {"r²SCAN+rVV10": {"before": {"whole_slab": [-8.9, -6.58], "upper_half": [-8.9, -6.58]}, "after": {"whole_slab": [-8.14, -6.21], "upper_half": [-8.14, -6.2]}}, "HSE06": {"before": {"whole_slab": [-9.62, -6.35], "upper_half": [-9.62, -6.35]}, "after": {"whole_slab": [-8.62, -5.93], "upper_half": [-8.62, -5.93]}}}, "rise_of_the_vacuum_level_over_the_held_atoms'_potential": {"r²SCAN+rVV10": -0.35, "RPBE": -0.32, "rev-vdW-DF2": -0.37, "HSE06": -0.4}}, "other_structures": {"others_that_r²SCAN+rVV10_relaxed_to_within_0.01_to_0.2_eV_a_cell": 2, "some_with_other_sites_or_bonds (which needn't be the next lowest)": [{"r²SCAN+rVV10_energy_above_this_one_eV_a_cell": 0.13, "added_atoms": "2 S bonded to 1 Mo. Broken bonds of the surface's own: 1."}]}, "structure": {"about": "Relaxed in r²SCAN+rVV10, in Cartesian Å, and without its 36 deepest atoms.", "cell": [[11.036, 0.0, 0.0], [0.0, 11.71, 0.0], [0.0, 0.0, 26.0]], "added": ["S 0.91 0.21 8.67", "S 0.91 3.91 8.65"], "others": ["O 0.91 7.94 8.23", "O 4.59 7.94 8.23", "O 8.28 7.94 8.23", "O 4.58 0.13 8.22", "O 8.28 0.13 8.22", "O 4.58 4.03 8.22", "O 8.29 4.03 8.22", "Mo 0.91 4.18 6.57", "Mo 4.59 8.10 6.57", "Mo 8.27 8.10 6.57", "Mo 0.91 0.30 6.57", "Mo 0.91 8.10 6.56", "Mo 4.59 0.30 6.56", "Mo 8.27 0.30 6.56", "Mo 4.59 4.20 6.56", "Mo 8.27 4.20 6.56", "O 0.91 5.92 6.38", "O 0.91 9.84 6.36", "O 4.59 5.94 6.34", "O 8.27 5.94 6.34", "O 4.59 9.83 6.34", "O 8.27 9.83 6.34", "O 4.60 2.03 6.34", "O 8.27 2.03 6.34", "O 0.91 2.03 6.31", "O 2.75 11.70 6.03", "O 10.11 11.70 6.03", "O 6.43 11.70 6.03", "O 6.43 3.90 6.03", "O 6.43 7.80 6.03", "O 2.75 7.80 6.03", "O 10.11 7.80 6.03", "O 2.76 3.90 6.03", "O 10.11 3.90 6.03"]}, "beyond_DFT": {"method": "The RPA is exact exchange and the random-phase approximation's correlation on PBEsol's orbitals, in our DFT code, as single points without spin on the r²SCAN+rVV10 structures, and rSE adds renormalised single excitations. The slabs have one shifted k-point, or 2×2 where that needed a large correction, and 10 Å or more of vacuum, and the response a cutoff of 200 eV, with our DFT code's own corrections for the mesh and that cutoff. A 2×2 mesh moved three such energies by at most 2%, and six with large corrections by 1 to 22% (about 0.02 eV at most). 400 eV moved three on Si(100) by about 1%. These values haven't been checked against measurements.", "k_mesh": "1×1", "reaction": "O(surface) + H₂S(g) → S(surface) + H₂O(g)", "mean_from_the_starting_surface_eV": {"RPA": -0.22, "RPA+rSE": -0.01}, "doubts": ["rSE may overbind on a metal with an empty d shell: against 13 measured adsorptions on TiO₂ it did so by a mean 29% (0.23 eV), where the plain RPA erred by 8%."]}, "run_times": ["r²SCAN+rVV10 relaxation of the starting surface in our DFT code, with other functionals' single points (72 atoms): 564 s on 16 vCPUs (AMD EPYC).", "r²SCAN+rVV10 relaxations of a gas in our DFT code, with other functionals' single points, 4 runs (2 to 3 atoms): 143 to 800 s each on 8 vCPUs (AMD EPYC).", "relaxations with the treatment undone, on the learned potential PET-MAD-S (1.6): 97 s on 16 vCPUs (AMD EPYC).", "HSE06 single points in our DFT code, from r²SCAN+rVV10's states (72 atoms): 723 s on 32 vCPUs (AMD EPYC 9755).", "basin hopping on the learned potentials PET-MAD-XS and PET-MAD-S (1.6), 2 runs (72 atoms): 606 to 906 s each on 16 vCPUs (AMD EPYC, Intel Xeon).", "r²SCAN+rVV10 relaxations of a coverage's candidates in our DFT code, with other functionals' single points (72 atoms): 1,789 s on 16 vCPUs (Intel Xeon).", "HSE06 single points in our DFT code, from r²SCAN+rVV10's states (72 atoms): 34 s on one H100.", "the RPA on PBEsol's orbitals, in our DFT code, 4 runs (3 to 72 atoms): 13 to 47 s each on one H100."]}